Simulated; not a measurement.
{"formula": "Ag2TeS3", "space_group": "Cc", "property": "point defect", "of": {"defect": "F on S's site", "site": ["S", "4a", 0.2598, 0.4601, 0.6801]}, "method": {"name": "r²SCAN supercell at one k-point, searched from several starting structures in PBEsol, corrected for its size, and set against HSE06's band edges", "program": "VASP 6.6.1, with our DFT code for the band edges and the permittivity, and pydefect 0.10.1 for the correction"}, "notes": ["Only the nearest neighbours are listed, so longer bonds may be left out.", "The remaining notes are on the crystal's structure and ground state.", "r²SCAN puts Cu's and Ag's filled d levels too high, so such a compound's gap is typically 0.6 to 1.1 eV too narrow, and can close."], "structure": {"cell": {"a": 6.832, "b": 11.562, "c": 7.987, "beta": 115.79}, "sites": [["Ag", "4a", 0, 0.0499, 0], ["Ag", "4a", 0.004, 0.2808, 0.455], ["Te", "4a", 0.0149, 0.3954, 0.9857], ["S", "4a", 0.2308, 0.2287, 0.1007], ["S", "4a", 0.2598, 0.4601, 0.6801], ["S", "4a", 0.281, 0.128, 0.6375]], "relaxed_in": "r²SCAN", "starting_structure": "a measured one from the Crystallography Open Database"}, "values": {"host_band_gap_eV": 2.27, "stable_charges": [1, -1], "transition_levels": [{"charges": "+1/-1", "above_valence_band_eV": 1.25, "below_conduction_band_eV": 1.02}], "formation_energy_with_fermi_level_at_valence_band_top_eV": {"+1": -0.25, "0": 1.16, "-1": 2.24}, "formation_energy_with_fermi_level_in_mid_gap_eV": 0.88, "growth_for_these_energies": {"favours_the_defect": "most", "chemical_potentials_from_elements_at_0_K_eV": {"F": -2.79, "S": -0.08}, "in_equilibrium_with": ["solid Ag₂S from the Materials Project", "solid Ag₂Te from our own calculations", "solid TeF₄ from the Materials Project"]}, "capture_of_a_carrier": {"charge_before": 0, "captures": "electron", "zero_phonon_line_eV": 1.18, "relaxation_energy_eV": 0.63, "mean_phonon_energy_meV": null, "huang_rhys_factor": null, "classical_barrier_to_nonradiative_capture_eV": null, "emission_peak_if_radiative_eV": 0.55, "emission_width_at_300_K_eV": 0.44}}, "ground_state": {"method": "r²SCAN", "program": "our DFT code", "energy_above_hull_meV_per_atom": 0, "magnetic_order": "none"}, "notes_on_the_results": {"notes": ["Charges from +1 to −1 were calculated, in a supercell of 48 atoms whose images lie 11.4 Å apart. There, at one mean-value k-point, away from Γ, VASP relaxed 13 defect structures with PBEsol, and then, with r²SCAN, the best at each charge that the defect held. A relaxation stops, often at its first step in the second functional, once it is predicted to gain under 4 meV more in the first or 8 meV in the second, and that gain is counted. One that runs out of steps may have up to 50 meV left. The size correction (after Kumagai and Oba) uses a static permittivity of 10.0 to 14.6 by axis. Of three sites it is on the one that is lowest at a charge of +1, by 0.04 and 0.11 eV in PBEsol. Its other charges were started only there, and on another site its levels may differ.", "Aligned by the mean electrostatic potential, HSE06's valence-band top lies 0.47 eV below r²SCAN's, and its conduction-band bottom 0.22 eV above r²SCAN's, whose gap is 1.58 eV with the supercell's settings. These values leave out spin–orbit coupling, which narrows the ground state's gap by 0.04 eV. Unless it is said below, a deep level stays put while those edges move, so its depth changes by that edge's shift.", "The level (+1/−1) takes more than one electron at once (negative U), and there the charge 0 lies 0.16 eV higher.", "At a charge of +1, it has 1 Te at 1.97 Å, where S had 1 Te at 2.40 Å and 3 Ag at 2.58 to 2.80 Å (of which 3 Ag are now 3.08 to 3.56 Å away), and lies 0.7 Å off the site. At a charge of −1, it has 2 Ag at 2.38 Å and 1 Te at 2.39 Å, where S had 1 Te at 2.40 Å and 3 Ag at 2.58 to 2.80 Å (of which 1 Ag is now 3.45 Å away), and lies 1.0 Å off the site, and one Ag atom has moved 0.8 Å off its site.", "At a charge of 0 the defect can capture an electron from the conduction-band bottom, which frees 1.18 eV. The atoms then rearrange, by 17.4 amu^½ Å in mass-weighted distance, and give 0.63 eV to phonons, so the emission peaks at 0.55 eV. Of that relaxation, 0.07 eV is the correction for the cell's size, mostly for the ions' polarisation beyond it. The motion and its forces are only those within the cell. An atom moves by 1.5 Å or more, so that distance is too long if a like site lies nearer. By the forces that set off that motion, the phonons' mean energy is 20 meV, and so the Huang–Rhys factor is 32. That makes the band 0.26 eV wide at half its height in the cold, and 0.44 eV at 300 K. The two states' parabolas cross 0.12 eV up, which is the classical barrier to capture without light. Any error in HSE06's gap passes into these energies. This capture is at the level (0/−1), 1.09 eV above the valence-band top and 1.18 eV below the conduction-band bottom. That isn't among the levels above, since the state at a charge of 0 misses being stable by 0.16 eV where it comes nearest. In that state, with one unpaired electron and 44% of the atoms' spin on one Te, it has 1 Te at 2.17 Å and 1 Ag at 2.45 Å, where S had 1 Te at 2.40 Å and 3 Ag at 2.58 to 2.80 Å (of which 2 Ag are now 3.88 Å away), and lies 0.8 Å off the site. One pair of parabolas doesn't describe so long a move, so the phonons' energy, the Huang–Rhys factor and the barrier can't be trusted. The electron is taken from its band's edge, though by this method it first traps itself in this crystal, by perhaps 0.16 eV, which would lower the zero-phonon line by as much. In our tests in GaN, this method's emission peaks were 0.15 to 0.9 eV too low.", "F₂ is taken as no richer than at 1000 K and 1 bar, and all else is at 0 K. With the Fermi level less than 0.25 eV above the valence-band top, or less than 0.03 eV below the conduction-band bottom, its energy is below zero, so it would form until it had pushed the Fermi level back."], "on_the_method": {"known_error": "Twenty donors' levels were 0.15 eV from measured ones on average, but the seven deeper than 0.1 eV were 0.4 off and the worst 1.4; formation energies were 0.5 eV off for Schottky and Frenkel pairs, nearly all in halides, and a like calculation of neutral oxygen vacancies was 0.8 eV off."}}, "run_times": {"this_property": ["Our DFT code, r²SCAN single point (12 atoms, 36 k-points): 12 s on 4 vCPUs (Intel Xeon).", "Our DFT code, HSE06 single point with band energies (12 atoms, 36 k-points, bands at 3 k-points): 1.9 min on 16 vCPUs (Intel Xeon).", "Our DFT code, r²SCAN single point with band energies (12 atoms, 84 k-points, bands at 4 k-points): 25 s on 4 vCPUs (Intel Xeon).", "Our DFT code, r²SCAN DFPT Γ-point phonons, permittivity and Born charges with their ground state (12 atoms, 63 k-points, further k-points of its own for the field's response): 84 s on 16 vCPUs (AMD EPYC).", "pydefect, finite-size charge corrections, 14 runs: 2 to 3 s each on 4 vCPUs, summing to 40 s.", "Its runs, timed or not, include those on the perfect crystal, and any on an element, but not those behind its hull of competing phases."]}}